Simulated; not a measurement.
{"material": "amorphous W₆₃B₃₇", "nominal_atomic_percent": {"B": 37.0, "W": 63.0}, "how_its_cells_were_made": "The learned potential PET-MAD-S 1.6 cooled 6 melts of about 100 atoms (starting temperature 4500 K) at 120 K/ps, with its pressure corrected to DFT's, to 45% of their starting temperature, and then to 300 K in a few ps. VASP, in r²SCAN at one k-point, without spin, then relaxed each glass's atoms and volume at 0 K. So fast a quench leaves more disorder than a real glass has, and the composition may really crystallise or unmix.", "cell": "Number 3 of 6. One cell's values scatter about the glass's.", "atoms_in_the_cell": {"B": 36, "W": 62}, "structure": {"method": "A learned potential's quench, relaxed in r²SCAN by VASP.", "cubic_cell_side_angstrom": 10.719, "positions_angstrom": {"B": [[3.83, 7.3, 5.92], [6.2, 3.67, 9.74], [3.16, 2.45, 0.26], [8.74, 6.22, 4.14], [9.96, 2.43, 6.13], [0.48, 1.52, 5.32], [7.0, 4.05, 6.71], [4.84, 10.64, 1.29], [8.63, 8.84, 0.44], [4.43, 2.98, 1.34], [7.41, 3.2, 3.27], [8.9, 0.38, 8.49], [8.33, 6.51, 8.54], [7.67, 10.35, 3.0], [1.18, 0.3, 9.45], [9.92, 3.12, 10.05], [4.45, 6.66, 9.83], [9.09, 10.01, 4.32], [1.89, 5.91, 2.14], [5.03, 7.3, 2.98], [7.16, 5.94, 1.15], [5.09, 10.02, 10.2], [3.29, 3.99, 7.58], [3.82, 3.1, 5.95], [3.81, 1.42, 6.47], [9.67, 7.09, 2.97], [7.31, 3.65, 8.39], [9.46, 7.28, 7.32], [2.85, 8.78, 7.05], [1.83, 1.06, 2.28], [5.64, 0.76, 6.64], [2.22, 3.89, 4.17], [10.59, 10.33, 8.54], [2.42, 8.67, 0.96], [3.89, 8.19, 4.11], [5.69, 9.69, 6.75]], "W": [[0.51, 9.04, 10.64], [6.47, 5.46, 3.64], [5.3, 2.68, 7.83], [9.71, 8.03, 5.04], [4.86, 5.11, 6.13], [8.32, 4.78, 10.2], [5.55, 9.53, 3.14], [0.95, 2.01, 0.38], [9.59, 6.97, 0.71], [3.94, 10.05, 5.44], [2.46, 3.86, 1.93], [6.99, 10.46, 5.2], [2.85, 8.59, 9.37], [8.82, 4.93, 2.38], [7.04, 10.28, 0.76], [7.93, 1.87, 7.04], [9.35, 4.2, 7.7], [1.78, 8.09, 5.16], [4.09, 10.64, 8.19], [0.67, 8.48, 7.54], [1.03, 7.87, 2.53], [7.91, 6.08, 6.15], [8.88, 1.45, 4.19], [0.67, 10.38, 4.13], [7.8, 2.04, 9.77], [6.11, 5.57, 8.45], [6.48, 3.73, 1.22], [7.47, 7.84, 2.35], [0.52, 5.43, 3.87], [0.3, 5.89, 6.44], [4.63, 5.7, 1.49], [4.04, 4.3, 9.91], [4.5, 3.58, 3.55], [2.97, 9.96, 2.79], [5.85, 7.66, 5.1], [1.65, 0.17, 6.82], [6.19, 2.54, 5.16], [8.97, 2.32, 1.56], [2.89, 0.1, 0.25], [6.88, 7.47, 10.22], [2.24, 6.48, 0.1], [5.17, 1.59, 10.44], [10.66, 6.43, 9.14], [0.39, 2.65, 3.18], [3.32, 6.02, 4.0], [7.42, 8.33, 7.15], [2.76, 1.65, 4.42], [2.83, 6.21, 7.85], [4.9, 7.96, 7.83], [6.06, 1.42, 2.6], [9.02, 8.78, 9.03], [1.29, 4.22, 9.09], [6.69, 10.57, 8.56], [0.13, 4.58, 0.82], [9.63, 9.55, 2.27], [9.62, 0.35, 10.58], [1.39, 3.43, 6.27], [9.56, 10.51, 6.44], [2.68, 2.05, 8.74], [10.62, 1.86, 8.29], [4.61, 8.33, 0.87], [8.72, 3.96, 4.97]]}}, "density": {"method": "The volume that VASP's r²SCAN gave after the learned potential's quench.", "known_error": "Against 31 measured amorphous metals it was 3% high on average, and its root-mean-square error in a change was 9%.", "g_per_cm3": 15.9}, "resistivity": {"method": "Calculated by the Kubo–Greenwood formula, in r²SCAN without spin, by our plane-wave PAW DFT code, at 500 eV on a shifted 3×3×3 mesh. The formula's delta function is broadened to a half-width of 0.1 eV at 1/e of its height. The conductivity is averaged over the axes. The structure is VASP's relaxed one, with no thermal motion, so the temperature enters only by the Fermi function. Spin–orbit coupling, localisation beyond the cell, and a real sample's impurities, voids and surfaces are left out.", "known_error": "It narrowly missed our bar on 93 measured amorphous metals with under 40% of Mn, Fe and Co. It was about 10% low on average, and the root-mean-square error of the logarithm was 26% (32% among films), against 53% for one constant. By a split made afterwards, the 71 that are based on transition metals give 21% against 28%, with 83% of clearly different pairs in the right order, where our bar is 85%. All ten that measure over 300 µΩ cm came out at 0.4 to 0.7 of that. Only one of the 93 held nitrogen, and none was a boride or phosphide of an early transition metal.", "at_300_k_microohm_cm": 173.0, "at_other_broadenings_microohm_cm": {"0.05 eV": 176.0, "0.2 eV": 167.0, "0.4 eV": 155.0}, "notes_on_the_results": {"cautions": ["Among the checked alloys that were calculated at 100 to 200 µΩ cm, one constant did as well as this method (22%), so a small difference from another such alloy may not be real."]}}, "density_of_states": {"method": "Our sums over the same levels, in r²SCAN without spin, by our plane-wave PAW DFT code, each broadened by exp(−x²/s²) with s = 0.15 eV, and counting both spins.", "known_error": "It wasn't checked against measurements. A measured Sommerfeld coefficient is larger than the bare one, by the electrons' coupling to vibrations and spins.", "at_the_fermi_level_per_ev_and_atom": 0.41}, "run_times": ["r²SCAN ground state and Kubo–Greenwood sums in our DFT code (98 atoms): 130 s on 16 vCPUs (AMD EPYC)."]}